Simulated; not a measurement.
{"formula": "Sr2Pd3Si2", "space_group": "C2/m", "property": "orbital make-up of the electronic states", "method": {"name": "r²SCAN, with Löwdin's projections of the states", "program": "our DFT code", "known_error": "In our tests on 61 crystals, our DFT code and VASP agreed within 0.05 eV on a centre and 1 point on a share nine times in ten, but another choice of orbitals often changes a share by 10 to 60% of itself, and typically moves a centre by 0.1 eV, or by 0.3 for an early metal's d and 0.7 for a metal's p."}, "notes": ["Our DFT code projects the states on free atoms' orbitals, made orthogonal by Löwdin's method, and our own script averages over energy, so counts and shares are approximate.", "A shell's centre is the mean energy of the middle 80% of its filled states, over all its element's atoms, and its marks are the means around their 10% and 90% points. Its count includes its share of the bonds, so a formally empty shell has one too.", "Energies are from the Fermi level, and states are counted down to −12 eV, or −17 for Si 3p. A shell may have gaps between its marks, so its centre is a mean and needn't be a level. Weight in a distant band can pull a mark far out, and the centre too.", "Densities of states are of both spins, and are converged to about 5%, except beside narrow peaks and in dips. Those at the Fermi level are averaged over about 0.1 eV, so beside a steep edge they take in its tail.", "The rest of the states lies in shells that aren't named, such as most elements' outer s, or in no orbital, as between the atoms. Most metals' empty p shells aren't projected on, so their neighbours' counts and shares take in part of that weight.", "The empty d shell of Sr is projected on for the shares, and not for the counts.", "The d shell of Sr is wide enough to take in part of the neighbours' states, so its weight at the Fermi level can be too high."], "values": {"filled_shells": {"Pd 4d": {"electrons_per_atom": 9.4, "centre_eV": -3.41, "lower_mark_eV": -5.0, "upper_mark_eV": -1.9}, "Si 3p": {"electrons_per_atom": 3.2, "centre_eV": -2.87, "lower_mark_eV": -5.3, "upper_mark_eV": -0.5}}, "states_at_the_fermi_level_per_eV_per_atom": 0.23, "mean_states_per_eV_per_atom_in_ranges_from_the_fermi_level": {"−1.5 to 0 eV": 0.46, "−0.3 to 0 eV": 0.32, "0 to 0.3 eV": 0.25, "0 to 1.5 eV": 0.45}, "shares_at_the_fermi_level_percent": {"Si 3p": 41, "Pd 4d": 26, "Sr 4d": 21, "the rest": 12}, "states_at_the_fermi_level_per_eV_per_atom_of_its_element": {"Sr 4d": 0.17, "Pd 4d": 0.14, "Si 3p": 0.33}}, "structure": {"cell": {"a": 11.493, "b": 3.958, "c": 7.25, "beta": 115.75}, "sites": [["Sr", "4i", 0.3732, 0, 0.2356], ["Pd", "2a", 0, 0, 0], ["Pd", "4i", 0.157, 0, 0.418], ["Si", "4i", 0.3538, 0, 0.7731]], "relaxed_in": "r²SCAN", "starting_structure": "a calculated one from the Alexandria database"}, "ground_state": {"method": "r²SCAN", "program": "our DFT code", "energy_above_hull_meV_per_atom": 76, "magnetic_order": "none"}, "notes_on_the_results": {"notes": ["Within 1.5 eV of the Fermi level the density of states, per eV and atom and averaged over about 0.1 eV, is highest (0.57) at −0.60 eV. Within 1.5 eV of the Fermi level it is lowest (0.22) at +0.05 eV."]}, "run_times": {"this_property": ["Our DFT code, r²SCAN single point with density of states, 2 runs (7 atoms, 600 k-points, 3,240-point k-mesh for the density of states): 37 to 40 s each on 16 vCPUs (AMD EPYC).", "Of these, the runs added for the analysis of the shells (methods run: r²SCAN) used 9.9 vCPU-minutes.", "Of these, the runs added for the analysis of the Fermi level (methods run: r²SCAN) used 11 vCPU-minutes.", "A calculation may also rest on runs that weren't added for it."]}}